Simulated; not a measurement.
{"formula": "CaPdSi", "space_group": "P2_1/c", "property": "dilute substitutional solute", "of": {"solute": "P"}, "method": {"name": "r²SCAN supercell, relaxed in a fixed cell and corrected for its strain", "program": "dft", "known_error": "In pure non-magnetic metals, plain r²SCAN missed 22 measured heats of solution by 0.13 eV on average and up to 0.5, 32 changes of volume by 0.6 Å³ and up to 3.8, with transition metals' the worst, and 18 bindings with a vacancy by 0.07 eV and up to 0.2, and all three heats at saturation were 0.3 to 0.7 eV too high; no compound was checked."}, "notes": ["One atom of P took the place of one of Si or Pd or Ca in a supercell of 48 atoms that repeats every 9.7 Å, and the atoms were relaxed in the fixed cell. Each of three unlike sites was calculated."], "caution": "The crystal's structure or ground state is in some doubt; see the notes after the results.", "values": {"replaces": "Si", "heat_of_solution_from_its_element_eV": -1.27, "chemical_potential_of_the_replaced_atom_for_that_heat_from_its_element_eV": -0.62, "heat_of_solution_at_saturation_eV": 1.06, "change_of_volume_Å3_per_solute_atom": 0.6}, "structure": {"cell": {"a": 5.883, "b": 5.752, "c": 7.767, "beta": 116.54}, "sites": [["Ca", "4e", 0.2038, 0.1284, 0.3845], ["Pd", "4e", 0.3862, 0.6121, 0.3119], ["Si", "4e", 0.2184, 0.6191, 0.5464]], "relaxed_in": "r²SCAN", "starting_structure": "a calculated one from the Materials Project"}, "ground_state": {"method": "r²SCAN", "program": "dft", "energy_above_hull_meV_per_atom": 7, "magnetic_order": "none"}, "notes_on_the_results": {"notes": ["Its heat of solution on Si is −1.27 eV, counted from black P (space group Cmce; measured enthalpies usually start from red P or else from white P, which lies higher), so dissolving it gives off heat. That is for the growth of the host that favours the solute most, with a chemical potential, counted from the element at 0 K, of −0.62 eV for Si, in equilibrium with solid Ca₂PdSi₃ (structure by analogy), solid Ca₅Pd₆Si₆ (structure by analogy) and solid Ca₄Pd₄Si₃ from the Materials Project. The heat would be −0.31 eV on Pd and 1.27 eV on Ca, in the growth that favours each. At saturation the heat on Si is 1.06 eV, with chemical potentials, counted from the elements at 0 K, of −2.33 eV for P and −0.62 eV for Si, in equilibrium with solid Ca₂PdSi₃ (structure by analogy), solid Ca₅Pd₆Si₆ (structure by analogy), solid Ca₄Pd₄Si₃ from the Materials Project and solid Ca₃P₂ from OQMD. That heat depends on how stable solid Ca₂PdSi₃, solid Ca₅Pd₆Si₆ and solid Ca₃P₂ really are, for which only a predicted structure was used. The higher the heat at saturation, the less dissolves.", "With the P on Si, relaxing moves the nearest atoms: 3 Pd by between 0.01 Å inwards and 0.12 Å outwards; 1 Si by 0.35 Å outwards. The P ends 0.22 Å off the site, and as nearest neighbours has 3 Pd at 2.36 to 2.47 Å, 5 Ca at 2.99 to 3.13 Å and 1 Si at 3.26 Å. By the cell's stress and the host's bulk modulus, each atom of P would swell the crystal by 0.6 Å³, or 3% of a mean atom's volume. This state has no moments, and no run started with one on the solute.", "On Pd the P would change the volume by +1.7 Å³, and has 3 Si at 2.30 to 3.11 Å and 4 Ca at 2.85 to 3.11 Å. On Ca it would change the volume by +1.8 Å³, ends 1.45 Å off the site, and has 2 Si at 2.27 to 2.37 Å and 2 Pd at 2.69 to 2.72 Å.", "No site between the atoms was calculated. Each cell was relaxed again after the P had been pushed 0.3 Å off its place, so that no symmetry could hold it. That gained no more than 0.02 eV. A lower form may still have been missed. Zero-point motion and the entropy of vibrations are left out.", "The remaining notes are on the crystal's structure and ground state.", "Learned potentials relaxed some other structures of this formula and put them higher, and DFT didn't calculate them, so one may still be lower."]}, "run_times": {"this_property": ["Choice of a supercell: 4 s on 16 vCPUs (AMD EPYC).", "r²SCAN single point, 9 runs: from 15 s (12 atoms, 576 k-points) to 2.7 min (48 atoms, 144 k-points) on 16 vCPUs, summing to 12 min.", "r²SCAN relaxation in a fixed cell, 9 runs (48 atoms, 18 k-points): from 30 s (5 steps) to 94 s (15 steps) on 16 vCPUs, summing to 8.5 min.", "Together these used 5.5 vCPU-hours.", "Its runs, timed or not, include those on the perfect crystal, but not any shared ones behind its elements' energies and its competing phases."]}}